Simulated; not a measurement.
{"formula": "Ru4Ga3Al", "space_group": "Pmmm", "property": "relaxed structure and formation energy", "method": {"name": "r²SCAN", "program": "dft", "known_error": "On alloys and other crystals with few anions or none in our tests, it missed measured formation enthalpies by 0.05 eV per atom and volumes by 1.5% on average. Its competing phases and elements may have used any of our builds. Put on one zero, their energies agreed within 0.13 meV per atom in nine of ten, but about one magnetic run in fifty ended in another state."}, "notes": ["A learned potential took the relaxation's first steps, and DFT finished it. No distortion of lower symmetry was looked for, except any that an order of spins or orbitals brings, so the crystal may be unstable against one.", "The hull is built from a list of measured and predicted phases of these elements, in the same method. Most of those were relaxed by a learned potential and then loosely by DFT, which in a few left the potential's cell as it was.", "In our tests the cohesive energies of 22 transition metals missed by 0.4 eV per atom on average, and a compound carries its elements' errors in proportion.", "The states at the Fermi level are averaged over about 0.1 eV.", "A label such as Ru1 counts that element's sites, in the structure's order.", "The formation energy is relative to hcp Ru, α-Ga and fcc Al.", "Our list of phases has no other structure of this formula, so none was compared."], "values": {"formation_energy_eV_per_atom": -0.426, "energy_above_hull_meV_per_atom": 2, "cohesive_energy_eV_per_atom": 5.09, "band_gap_eV": 0.0, "states_at_fermi_level_per_eV_per_atom": 0.83, "unenhanced_sommerfeld_coefficient_mJ_per_K2_per_mol_of_atoms": 1.96, "density_g_per_cm3": 9.91, "volume_Å3_per_atom": 13.42, "magnetic_order": "none", "dimensions_of_bonding": 3, "is_polar": false, "nearest_neighbours_Å": {"Ru–Ga": 2.58, "Ru–Al": 2.59}, "neighbours": {"Ru1": "8 Ga (4 at 2.59 and 4 at 2.61 Å) and 6 Ru (4 at 2.99 and 2 at 3.00 Å)", "Ru2": "4 Ga at 2.58 Å, 4 Al at 2.59 Å and 6 Ru at 3.00 Å", "Ru3": "6 Ga at 2.59 Å, 2 Al at 2.60 Å and 6 Ru (2 at 2.99 and 4 at 3.00 Å)", "Ga1": "8 Ru at 2.59 Å and 6 Ga (2 at 3.00 and 4 at 3.01 Å)", "Ga2": "8 Ru (2 at 2.58, 4 at 2.59 and 2 at 2.61 Å), 2 Al at 2.98 Å and 4 Ga (2 at 3.00 and 2 at 3.01 Å)", "Al": "8 Ru (4 at 2.59 and 4 at 2.60 Å), 4 Ga at 2.98 Å and 2 Al at 3.00 Å"}, "lowest_mixture_of_other_formulas": [{"formula": "Ru3Ga2Al", "space_group": "Cmmm", "share_of_atoms": 0.75, "formation_energy_eV_per_atom": -0.46, "structure_is_from": "Alexandria"}, {"formula": "RuGa2", "space_group": "Fddd", "share_of_atoms": 0.188, "formation_energy_eV_per_atom": -0.439, "structure_is_from": "the Materials Project"}, {"formula": "Ru", "share_of_atoms": 0.062}], "energy_above_that_mixture_meV_per_atom": 2}, "structure": {"cell": {"a": 2.995, "b": 4.232, "c": 8.468}, "sites": [["Ru", "1a", 0, 0, 0], ["Ru", "1c", 0, 0, 0.5], ["Ru", "2r", 0, 0.5, 0.2495], ["Ga", "1f", 0.5, 0.5, 0], ["Ga", "2s", 0.5, 0, 0.2525], ["Al", "1h", 0.5, 0.5, 0.5]], "relaxed_in": "r²SCAN", "before_relaxation": {"source": "a calculated one from the Alexandria database", "space_group": "Pmmm", "cell": {"a": 3.02, "b": 4.277, "c": 8.56}, "sites": [["Ru", "1a", 0, 0, 0], ["Ru", "1c", 0, 0, 0.5], ["Ru", "2r", 0, 0.5, 0.2502], ["Ga", "1f", 0.5, 0.5, 0], ["Ga", "2s", 0.5, 0, 0.2525], ["Al", "1h", 0.5, 0.5, 0.5]]}}, "notes_on_the_results": {"notes": ["The relaxed crystal is itself among the listed phases, one from Alexandria.", "Weak moments appear on a coarse mesh of k-points, but not on the finest."]}, "run_times": {"relaxation_and_ground_state": ["The learned potential PET-MAD, first guess at the structure, which DFT may not use (8 atoms): 18 s on 4 vCPUs (AMD EPYC).", "r²SCAN single point, 13 runs (8 atoms): from 8 s (288 k-points, light settings) to 27 s (384 k-points, spin-polarised, light settings) on 4 vCPUs (AMD EPYC), summing to 3.6 min.", "r²SCAN single point, 12 runs (spin-polarised): from 7 s (16 atoms, 192 k-points, light settings) to 18 s (8 atoms, 840 k-points) on 16 vCPUs (AMD EPYC), summing to 2.3 min.", "r²SCAN relaxation, 2 runs (8 atoms, 4 steps): 11 s (840 k-points) and 14 s (378 k-points, spin-polarised) on 16 vCPUs (AMD EPYC).", "r²SCAN single point with band energies (8 atoms, 420 k-points, bands at 366 k-points): 9 s on 16 vCPUs (AMD EPYC).", "Together these used 62 vCPU-minutes."]}}